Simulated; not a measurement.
{"formula": "HfS1.481Te0.519", "space_group": "P-3m1", "property": "random alloy", "of": {"alloy": "Hf(S1-xTex)2", "x": 0.259}, "method": {"name": "r²SCAN+rVV10 on a special quasirandom cell of 81 atoms, at 0 K and without the entropy of mixing; the gap is HSE06's without spin–orbit coupling, self-consistent on one k-point, plus what a dense mesh adds in the end members, and with degenerate band edges averaged", "program": "The DFT code, and icet 4.0 for the arrangement", "known_error": "In our tests on 27 semiconductors to which it gave under 1 eV, HSE06 missed the measured gap by 0.2 eV on average."}, "notes": ["A point with no name holds a band edge of an end member, and in the alloy may lie on a valley's slope.", "The distances are means over each shared site's 3 nearest atoms.", "The formation energy is relative to hcp Hf, trigonal Te and orthorhombic S₈.", "Coordinates of k are in the reciprocal axes of the conventional cell."], "structure": {"cell": {"a": 3.713, "c": 6.375}, "sites": [["Hf", "1a", 0, 0, 0], [{"S": 0.741, "Te": 0.259}, "2d", "1/3", "2/3", 0.2381]], "relaxed_in": "r²SCAN+rVV10", "starting_structure": "one between the relaxed HfS2 and HfTe2, both begun in the structure of HfS2, which is a calculated one from the Materials Project"}, "values": {"band_gap_eV": 0.96, "band_gap_with_spin_orbit_eV": 0.84, "gap_type": "indirect", "valence_top_at": "Γ", "conduction_bottom_at": "L", "least_direct_gap_at_the_points_calculated_eV": 1.97, "gaps_to_the_conduction_edge_at_other_points_eV": {"M": 1.16, "near k = (0, 0.29, 0.26)": 1.32}, "bowing_at_this_x_eV": null, "end_members_gaps_in_this_structure_eV": {"HfS2": 1.86}, "mixing_energy_meV_per_atom": 19.9, "interaction_parameter_eV_per_shared_site": 0.156, "formation_energy_eV_per_atom": -1.572, "density_g_per_cm3": 6.38, "volume_Å3_per_atom": 25.34, "volume_above_vegards_law_percent": 4.0, "mean_nearest_neighbour_distances_Å": {"Hf–S": 2.55, "Hf–Te": 2.88}}, "ground_state": {"method": "r²SCAN+rVV10", "program": "dft", "energy_above_hull_meV_per_atom": 20}, "notes_on_the_results": {"notes": ["The gap with spin–orbit coupling is HSE06's, less the 0.12 eV that the coupling takes from r²SCAN+rVV10's gap in this cell.", "The bowing has no value, since HfTe2 has no gap in this structure.", "The structure is the supercell's average, in HfS2's symmetry, and the atoms lie up to 0.42 Å from its sites. A learned potential took the relaxation's first steps, and DFT finished it."]}, "run_times": {"this_property": ["r²SCAN+rVV10 single point, 2 runs (3 atoms): 5 s (144 k-points) and 11 s (196 k-points, spin-polarised) on 4 vCPUs.", "r²SCAN+rVV10 relaxation, 2 runs (3 atoms): 4 s (196 k-points, 6 steps) and 17 s (700 k-points, 5 steps) on 4 vCPUs.", "r²SCAN+rVV10 single point with band energies, 3 runs (3 atoms, 196 k-points): from 5 s (bands at 70 k-points) to 6 s (bands at 119 k-points) on 4 vCPUs (AMD EPYC), summing to 16 s.", "r²SCAN+rVV10+SOC single point with band energies (3 atoms, 144 k-points, bands at 11 k-points): 6 s on 4 vCPUs (AMD EPYC).", "The learned potential PET-MAD, first guess at the structure, which DFT may not use (3 atoms): 12 s on 4 vCPUs (Intel Xeon).", "r²SCAN+rVV10 single point, 6 runs (3 atoms): from 5 s (450 k-points, light settings) to 10 s (216 k-points) on 4 vCPUs (AMD EPYC), summing to 46 s.", "r²SCAN+rVV10 relaxation (3 atoms, 450 k-points, 6 steps): 13 s on 4 vCPUs (AMD EPYC).", "r²SCAN+rVV10 relaxation, 2 runs: 13 s (3 atoms, 2,890 k-points, 5 steps) and 2.0 min (81 atoms, 2×2×2 k-mesh, 6 steps) on 16 vCPUs (AMD EPYC).", "r²SCAN+rVV10 single point with band energies, 3 runs (3 atoms): from 5 s (27 k-points, bands at 7 k-points) to 16 s (576 k-points, bands at 320 k-points) on 4 vCPUs (AMD EPYC), summing to 29 s.", "r²SCAN+rVV10 single point with band energies, 2 runs: 10 s (3 atoms, 576 k-points, bands at 943 k-points) and 92 s (81 atoms, 1 k-point, bands at 19 k-points) on 16 vCPUs (AMD EPYC).", "The learned potential PET-MAD, relaxations of the shaken end members, with the choice of their supercell (81 atoms): 65 s on 4 vCPUs (AMD EPYC).", "HSE06 single point with band energies, 3 runs (3 atoms, bands at 7 k-points): from 10 s (27 k-points) to 18 s (196 k-points) on 16 vCPUs (AMD EPYC), summing to 45 s.", "icet and the learned potential PET-MAD, search for a special quasirandom structure, and its relaxation to start DFT from (81 atoms): 75 s on 4 vCPUs (AMD EPYC).", "r²SCAN+rVV10+SOC single point with band energies (3 atoms, 27 k-points, bands at 7 k-points): 8 s on 4 vCPUs (AMD EPYC).", "r²SCAN+rVV10+SOC single point with band energies (81 atoms, 1 k-point, bands at 2 k-points): 1.8 min on 16 vCPUs (AMD EPYC).", "HSE06 single point with unfolded bands (81 atoms, 1 k-point, bands at 6 k-points): 54 min on 32 vCPUs (AMD EPYC).", "Together these used 31 vCPU-hours.", "Of these, the runs added for a random alloy's supercell (methods run: r²SCAN+rVV10, a learned potential, HSE06, r²SCAN+rVV10+SOC) used 31 vCPU-hours.", "A calculation may also rest on runs that weren't added for it.", "Its runs, timed or not, include those on its pure end members."]}}